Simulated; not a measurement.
{"formula": "CaBe2Ge2", "space_group": "P4/nmm", "property": "electron–phonon coupling and superconductivity", "method": {"name": "Harmonic phonons and their coupling to the electrons by linear response in r²SCAN, without spin–orbit coupling, and then the isotropic Eliashberg equations, with an assumed μ* of 0.13, the conventional value (arXiv:cond-mat/9604124), which we take at the phonons' root mean square energy", "program": "dft", "known_error": "In our tests on 39 superconductors it gave 0.3 to 5.5 times the measured transition temperature, and typically 1.3 times, on 20 its λ was typically 1.5 times the value inferred from experiment, and a few metals that hardly superconduct, or don't, got transitions of up to 12 K."}, "notes": ["The mesh of phonons stands for a supercell 11 Å wide. The electrons' smearing of 0.4 eV, with which the phonons were calculated, can hide a weak charge-density wave. For the sums over the Fermi surface, the phonons and their coupling were interpolated onto a much denser mesh.", "With an eighth of the points on the mesh for the Fermi surface, λ comes out within 1%. The full mesh's density of states is within 3% of the converged one. The phonons' own mesh wasn't refined. At q = (0, 0, 0.5), q = (0.5, 0, 0.5) and q = (0.5, 0.5, 0.5) in the reciprocal axes of the cell that is given, where a distortion would double the primitive cell, the phonons are merely interpolated, so an instability there could be missed.", "A transition temperature of zero means that none was found down to 0.1 K."], "values": {"electron_phonon_coupling_lambda": 0.27, "lambda_by_the_element_that_moves": {"Ca": 0.05, "Be": 0.09, "Ge": 0.14}, "three_lowest_branches_share_of_lambda_percent": 14, "most_strongly_coupled_share_of_the_zone_that_gives_half_of_lambda_percent": 30, "superconducting_temperature_K": 0.0, "superconducting_temperature_at_other_mu_star_K": {"0.10": 0, "0.16": 0}, "superconducting_temperature_anisotropic_K": 0.0, "sommerfeld_coefficient_with_phonon_enhancement_mJ_per_K2_per_mol_of_formula_units": 2.0, "states_of_both_spins_at_fermi_level_per_eV_per_atom": 0.13, "plasma_energy_eV": 5.4, "root_mean_square_fermi_speed_1e6_m_per_s": 1.16, "coupling_weighted_logarithmic_mean_phonon_energy_meV": 24, "coupling_weighted_root_mean_square_phonon_energy_meV": 32, "lambda_times_mean_square_phonon_energy_meV2": 280, "phonon_energy_below_which_half_of_lambda_lies_meV": 20, "highest_phonon_energy_meV": 68}, "structure": {"origin_choice": 2, "cell": {"a": 4.01, "c": 9.846}, "sites": [["Ca", "2c", 0.25, 0.25, 0.2453], ["Be", "2a", 0.75, 0.25, 0], ["Be", "2c", 0.25, 0.25, 0.6352], ["Ge", "2b", 0.75, 0.25, 0.5], ["Ge", "2c", 0.25, 0.25, 0.8677]], "relaxed_in": "r²SCAN", "starting_structure": "a measured one from the Crystallography Open Database"}, "ground_state": {"method": "r²SCAN", "program": "dft", "energy_above_hull_meV_per_atom": 28, "magnetic_order": "none"}, "run_times": {"this_property": ["r²SCAN single point, 2 runs (10 atoms): 6 s (64 k-points) and 14 s (576 k-points) on 4 vCPUs (Intel Xeon).", "r²SCAN relaxation (10 atoms, 256 k-points, 5 steps): 9 s on 16 vCPUs (Intel Xeon).", "r²SCAN DFPT electron–phonon coupling with its ground state, Boltzmann resistivity and Eliashberg equations (10 atoms, 216 k-points, 8-point q-mesh, 4,096-point fine k- and q-mesh): 20 min on 60 vCPUs (Intel Xeon).", "Together these used 20 vCPU-hours."]}}